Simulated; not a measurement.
{"formula": "KNaCo2Cl6", "space_group": "C2/c", "property": "electric field gradients and quadrupole couplings", "method": {"name": "r²SCAN+U+rVV10 (U = 2.3 eV on Co)", "program": "dft", "known_error": "In our tests on 74 crystals, none a known magnet or with a U, 83 quadrupole couplings lay typically 10% from the measured ones, but small ones can be far off, and in four salts with nearly degenerate d orbitals Fe's Mössbauer splittings were mostly 1.6 to 3 times too large."}, "notes": ["The gradients are for atoms at rest. Vzz is the tensor's principal value of largest size. A coupling is the size of eQVzz/h, for the isotope's tabulated quadrupole moment Q (Stone, IAEA, INDC(NDS)-0833, 2021). A site's number counts its element's sites in the structure's order.", "The gradients are those of the magnetic state, whose order, uneven filling of the orbitals or slight distortion can give a site a gradient or an asymmetry that the structure's symmetry forbids. Where it makes a site's atoms differ, the largest is given. An NQR line leaves out the hyperfine field of that order, which would split it.", "The remaining notes are on the crystal's structure and ground state.", "In our tests on five chlorides and bromides, the gap in r²SCAN with a U was up to 1.5 eV too narrow.", "r²SCAN+U+rVV10 can choose the wrong magnetic order, or give one to a crystal that really has none."], "caution": "Some of these results are doubtful; see the notes after them.", "values": {"sites": {"K": {"Vzz_1e21_V_per_m2": 1.33, "asymmetry": 0.46, "isotope": "39K", "quadrupole_coupling_size_MHz": 1.94, "highest_NQR_line_MHz": 1.0}, "Na": {"Vzz_1e21_V_per_m2": -1.08, "asymmetry": 0.2, "isotope": "23Na", "quadrupole_coupling_size_MHz": 2.73, "highest_NQR_line_MHz": 1.37}, "Co": {"Vzz_1e21_V_per_m2": -1.15, "asymmetry": 0.67, "isotope": "59Co", "quadrupole_coupling_size_MHz": 11.6, "highest_NQR_line_MHz": 2.37}, "Cl1": {"Vzz_1e21_V_per_m2": 10.0, "asymmetry": 0.34, "Vzz_axis": "towards a neighbouring Co", "isotope": "35Cl", "quadrupole_coupling_size_MHz": 19.8, "highest_NQR_line_MHz": 10.1}, "Cl2": {"Vzz_1e21_V_per_m2": 9.1, "asymmetry": 0.12, "Vzz_axis": "towards a neighbouring Co", "isotope": "35Cl", "quadrupole_coupling_size_MHz": 18.0, "highest_NQR_line_MHz": 9.01}, "Cl3": {"Vzz_1e21_V_per_m2": -9.32, "asymmetry": 0.86, "Vzz_axis": "at 85° to its shortest bond (to Co)", "isotope": "35Cl", "quadrupole_coupling_size_MHz": 18.4, "highest_NQR_line_MHz": 10.3}}}, "structure": {"cell": {"a": 13.685, "b": 12.978, "c": 6.497, "beta": 108.2}, "sites": [["K", "4e", 0, 0.1011, 0.25], ["Na", "4e", 0, 0.7255, 0.25], ["Co", "8f", 0.2056, 0.4213, 0.1093], ["Cl", "8f", 0.1165, 0.2872, 0.1711], ["Cl", "8f", 0.1234, 0.0983, 0.7333], ["Cl", "8f", 0.1577, 0.4256, 0.7329]], "relaxed_in": "r²SCAN+U+rVV10 (U = 2.3 eV on Co)", "starting_structure": "a calculated one from the Alexandria database"}, "ground_state": {"method": "r²SCAN+U+rVV10", "program": "dft", "energy_above_hull_meV_per_atom": 82, "magnetic_order": "antiferromagnetic"}, "notes_on_the_results": {"notes": ["By Löwdin's projections, Cl1's p orbital along the axis of Vzz holds 1.79 electrons, and the two across it 1.95 each on average; Cl2's p orbital along the axis of Vzz holds 1.81 electrons, and the two across it 1.95 each on average; Cl3's p orbital along the axis of Vzz holds 1.96 electrons, and the two across it 1.83 each on average. These counts move charge from anions to cations, so they compare only between sites with like neighbours, and to about 0.03 electron. In our tests an imbalance of under 0.2 electron followed the gradient poorly.", "Where the asymmetry is near 1, Vzz's sign and axis say little.", "The remaining notes are on the crystal's structure and ground state.", "The crystal's relaxation moved far from the starting structure.", "The electrons with a U may settle in several states, and this is the lowest that a search found in this cell."]}, "run_times": {"this_property": ["r²SCAN+U+rVV10 single point with electric field gradients (20 atoms, 75 k-points, spin-polarised): 57 s on 16 vCPUs (Intel Xeon).", "r²SCAN+U+rVV10 single point (20 atoms, 75 k-points, spin-polarised): 1.9 min on 16 vCPUs (Intel Xeon).", "Together these used 45 vCPU-minutes."]}}